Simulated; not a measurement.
{"formula": "La3Au8Ge3", "space_group": "C2/m", "property": "Bader charges", "method": {"name": "r²SCAN, with Bader's analysis of the density", "program": "our DFT code", "known_error": "In our tests on over 100 crystals, our DFT code's and VASP's mean charges of an element differed by 0.01 e in the median, and by about 0.3 e at most, in perchlorates, where our DFT code's match a calculation with all the electrons."}, "notes": ["Sites are numbered by element in the order of the structure's list, and are given only where an element's atoms differ by 0.05 e or more.", "A Bader charge is not an oxidation state: in a salt it's usually smaller, and in an alloy it also counts how the atoms share the space.", "Our own script averages the atoms' charges, and gives any maximum of the density on a bond between two like atoms of a non-metal or metalloid to those atoms.", "Electrons between the atoms, as in an electride, count as an atom's unless the density has a maximum there.", "The values leave out spin–orbit coupling."], "structure": {"cell": {"a": 16.33, "b": 4.617, "c": 9.327, "beta": 121.96}, "sites": [["La", "2a", 0, 0, 0], ["La", "4i", 0.304, 0, 0.2987], ["Au", "4i", 0.1285, 0, 0.8407], ["Au", "4i", 0.1419, 0, 0.4144], ["Au", "4i", 0.3429, 0, 0.9708], ["Au", "4i", 0.4931, 0, 0.692], ["Ge", "2c", 0, 0, 0.5], ["Ge", "4i", 0.33, 0, 0.6893]], "relaxed_in": "r²SCAN", "starting_structure": "a calculated one from the Alexandria database"}, "values": {"mean_charges_e": {"La": 1.7, "Au": -0.66, "Ge": 0.06}, "charges_of_unlike_sites_e": {"La1": 1.74, "La2": 1.67, "Au1": -0.62, "Au2": -0.77, "Au3": -0.72, "Au4": -0.53, "Ge1": 0.13, "Ge2": 0.03}, "mean_basin_volumes_Å3": {"La": 21.1, "Au": 22.8, "Ge": 17.6}}, "ground_state": {"method": "r²SCAN", "program": "our DFT code", "energy_above_hull_meV_per_atom": 38, "magnetic_order": "none"}, "run_times": {"this_property": ["Our DFT code, r²SCAN single point with Bader charges (14 atoms, 324 k-points): 19 s on 16 vCPUs (AMD EPYC)."]}}